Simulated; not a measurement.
{"formula": "C6H4BrCu2N5", "space_group": "Cc", "property": "relaxed structure and formation energy", "method": {"name": "r²SCAN+rVV10", "program": "dft", "known_error": "On molecular and organic crystals with hydrogen in our tests, none with a Hubbard U, it put 14 formation energies 0.1 eV per atom below their measured enthalpies, and made volumes 5% too small, on average. Its competing phases and elements may have used any of our builds. Put on one zero, their energies agreed within 0.13 meV per atom in nine of ten, but about one magnetic run in fifty ended in another state."}, "notes": ["The hull is built from a list of measured and predicted phases of these elements, in the same method. Most of those were relaxed by a learned potential and then loosely by DFT, which in a few left the potential's cell as it was.", "In our tests the cohesive energies of 22 transition metals missed by 0.4 eV per atom on average, and a compound carries its elements' errors in proportion.", "The formation energy leaves out zero-point energy, which matters with so much hydrogen.", "An organic compound can lie far above the hull and still keep, since its bonds change only over high barriers.", "The groups are judged by their atoms' distances, and leave out bonds to metals.", "A label such as Cu1 counts that element's sites, in the structure's order.", "The formation energy is relative to fcc Cu, graphite, N₂ molecules, H₂ molecules and solid Br₂.", "Our list of phases has no other structure of this formula, so none was compared.", "r²SCAN binds monovalent Cu in halides too weakly against divalent Cu and the metal, by 0.3 to 0.5 eV for each Cu atom in our tests against measurement. So it makes the real CuCl, CuBr and CuI unstable, and halides with less Cu too stable.", "r²SCAN+rVV10 puts Cu's and Ag's filled d levels too high, so such a compound's gap is typically 0.6 to 1.1 eV too narrow, and can close."], "structure": {"cell": {"a": 19.565, "b": 3.679, "c": 11.498, "beta": 103.43}, "sites": [["Cu", "4a", 0, 0.03, 0], ["Cu", "4a", 0.0977, 0.1493, 0.8151], ["C", "4a", 0.2143, 0.0437, 0.7173], ["C", "4a", 0.2446, 0.3288, 0.9006], ["C", "4a", 0.2809, 0.0932, 0.6996], ["C", "4a", 0.3131, 0.3812, 0.8909], ["C", "4a", 0.3318, 0.2717, 0.7863], ["C", "4a", 0.3985, 0.3556, 0.7577], ["N", "4a", 0.1949, 0.1678, 0.8152], ["N", "4a", 0.4055, 0.325, 0.645], ["N", "4a", 0.4576, 0.4885, 0.8289], ["N", "4a", 0.4693, 0.4424, 0.646], ["N", "4a", 0.5017, 0.4612, 0.2565], ["H", "4a", 0.1743, 0.0954, 0.1516], ["H", "4a", 0.227, 0.4283, 0.9776], ["H", "4a", 0.2936, -0.0025, 0.6181], ["H", "4a", 0.3497, 0.5197, 0.9624], ["Br", "4a", 0.0906, 0.4694, 0.5059]], "relaxed_in": "r²SCAN+rVV10", "before_relaxation": {"source": "a measured one from the Crystallography Open Database", "space_group": "Cc", "cell": {"a": 19.71, "b": 3.786, "c": 11.663, "beta": 103.23}, "sites": [["Cu", "4a", 0, 0.0048, 0], ["Cu", "4a", 0.0958, 0.1395, 0.8193], ["C", "4a", 0.2119, 0.0525, 0.7133], ["C", "4a", 0.2425, 0.3212, 0.8964], ["C", "4a", 0.278, 0.1048, 0.6969], ["C", "4a", 0.3108, 0.3779, 0.8856], ["C", "4a", 0.3285, 0.2781, 0.7812], ["C", "4a", 0.3961, 0.3622, 0.7542], ["N", "4a", 0.1933, 0.1667, 0.814], ["N", "4a", 0.4019, 0.3499, 0.6421], ["N", "4a", 0.4532, 0.4741, 0.8268], ["N", "4a", 0.4673, 0.4541, 0.646], ["N", "4a", 0.4998, 0.4714, 0.2558], ["H", "4a", 0.1791, 0.0622, 0.1552], ["H", "4a", 0.2306, 0.3957, 0.9652], ["H", "4a", 0.2893, 0.0232, 0.6284], ["H", "4a", 0.3436, 0.4798, 0.9468], ["Br", "4a", 0.0883, 0.4855, 0.504]]}}, "values": {"formation_energy_eV_per_atom": 0.057, "energy_above_hull_meV_per_atom": 268, "cohesive_energy_eV_per_atom": 4.9, "band_gap_eV": 1.34, "gap_is_direct": false, "least_direct_gap_eV": 1.48, "density_g_per_cm3": 2.91, "volume_Å3_per_atom": 11.18, "magnetic_order": "none", "covalent_groups_of_non_metals_per_formula_unit": {"C6H4N5": 1}, "dimensions_of_bonding": 3, "is_polar": true, "nearest_neighbours_Å": {"C–H": 1.08, "N–N": 1.32, "C–N": 1.34, "C–C": 1.38, "Cu–N": 1.89, "Cu–Br": 2.54}, "neighbours": {"Cu1": "2 N at 1.91 and 1.96 Å (138° apart) and 2 Br at 2.54 and 2.55 Å [CuN₂Br₂, with angles of 93 to 138°]", "Cu2": "2 N at 1.89 and 1.90 Å (157° apart), 2 Br at 2.64 and 3.19 Å and 1 Cu at 3.20 Å [CuN₂Br₂, with angles of 78 to 157°; 2 more N at 2.84 to 2.90 Å]", "C1 and C2": "1 H at 1.08 to 1.09 Å, 1 N at 1.35 Å and 1 C at 1.38 Å (N–C–C 123°)", "C3 and C4": "1 H at 1.08 Å and 2 C at 1.38 to 1.40 Å (C–C–C 119 to 120°)", "C5": "3 C (2 at 1.40 and 1 at 1.45 Å)", "C6": "2 N at 1.34 Å and 1 C at 1.45 Å", "N1": "2 C at 1.35 Å (117° apart) and 1 Cu at 1.90 Å", "N2": "1 N at 1.32 Å and 1 C at 1.34 Å (N–N–C 106°)", "N3": "1 N at 1.34 Å, 1 C at 1.34 Å (N–N–C 105°) and 1 Cu at 1.96 Å", "N4 and N5": "2 N at 1.32 to 1.34 Å (109 to 110° apart) and 1 Cu at 1.89 to 1.91 Å", "H1, H2, H3 and H4": "1 C at 1.08 to 1.09 Å", "Br": "4 Cu (3 at 2.54 to 2.64 and 1 at 3.19 Å)"}, "shortest_distances_of_other_pairs_Å": {"Cu–C": 2.79}, "lowest_mixture_of_other_formulas": [{"formula": "NH4Br", "space_group": "P-43m", "share_of_atoms": 0.333, "formation_energy_eV_per_atom": -0.6, "structure_is_from": "the Materials Project"}, {"formula": "C", "share_of_atoms": 0.333}, {"formula": "N2", "space_group": "P4_2/mnm", "share_of_atoms": 0.222, "formation_energy_eV_per_atom": -0.047, "structure_is_from": "the Materials Project"}, {"formula": "Cu", "share_of_atoms": 0.111}], "energy_above_that_mixture_meV_per_atom": 268}, "measured": ["Measured at an unlisted temperature: a = 19.710 Å, b = 3.786 Å, c = 11.663 Å and β = 103.23° (Wang et al., CrystEngComm, 2010; COD 7211803). The relaxed volume is 5.0% smaller. In the measured cell, the relaxed fractional coordinates put every atom but H within 0.11 Å of its measured place, and every H within 0.23 Å. A measured place of H is often rough, above all where it was found with X-rays, which hardly see H and put it too near the atom that it is bonded to.", "Measured: volume 11.77 Å³/atom (293 K, diffraction)."], "notes_on_the_results": {"notes": ["DFT reaches this structure both by itself and after a learned potential has taken the relaxation's first steps. No distortion of lower symmetry was looked for, except any that an order of spins or orbitals brings, so the crystal may be unstable against one.", "Through its 2 N and 2 Br, each Cu shares an edge with 1 Cu, and corners with 4 Cu (Cu–Br–Cu 78 to 130°). That count leaves out C.", "The relaxed crystal is itself among the listed phases, and the Materials Project or the COD lists a sample in its space group.", "No moments survive from a start with parallel spins.", "The band gap is indirect, from the zone-boundary point k = (1, 0, 0) to the zone-boundary point k = (0.5, 0.5, 0). The least direct gap lies at Γ. Here k is in the reciprocal axes of the conventional cell."]}, "run_times": {"relaxation_and_ground_state": ["The learned potential PET-MAD, first guess at the structure, which DFT may not use (36 atoms): 19 s on 4 vCPUs (AMD EPYC).", "r²SCAN+rVV10 single point, 3 runs (36 atoms): from 14 s (24 k-points, spin-polarised) to 22 s (120 k-points) on 16 vCPUs (AMD EPYC), summing to 51 s.", "r²SCAN+rVV10 relaxation, 3 runs (36 atoms): from 10 s (24 k-points, 2 steps) to 23 s (24 k-points, 9 steps) on 16 vCPUs (AMD EPYC), summing to 53 s.", "r²SCAN+rVV10 single point with band energies, 2 runs (36 atoms, 24 k-points): 16 s (bands at 25 k-points) and 24 s (bands at 63 k-points) on 16 vCPUs (AMD EPYC).", "Together these used 40 vCPU-minutes."]}}